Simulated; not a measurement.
{"what": "Modifying a surface, as before an etch: added HCl, on hydroxylated rutile SnO₂(110), with 4.7 terminal OH and 4.7 bridging OH per nm²", "coverage": "4 HCl molecules in the cell, which is 3.1 per nm², or 2/3 for each (1×1) cell of the unreconstructed face", "series": "The coverage changes, through 1, 2, 4, 6 and 8 in the cell.", "method": "Plane-wave PAW DFT in our DFT code, with a smooth cutoff centred on 570 eV, a Γ-centred 2×2 mesh, a dipole correction, and Gaussian smearing of 0.02 eV, extrapolated to zero. Slabs and gases were relaxed in r²SCAN+rVV10. RPBE, rev-vdW-DF2 and HSE06 are single points on the r²SCAN+rVV10 structures and lattice, and of those only rev-vdW-DF2 has dispersion. The cell keeps the untreated lattice, so a modified layer can be strained. Energies have no zero-point, thermal or spin–orbit terms, and none is a barrier. Each slab's energy had a search for lower electronic states, spin-polarised ones included (a lighter one in HSE06). Each gas is the lowest of a few shapes, in each functional's own lowest spin, which needn't be the measured ground state.", "starting_surface": "Sn₄₈H₂₄O₁₀₈, over 128.8 Å². The slab was cut from the bulk crystal, with 4 trilayers, of which the lowest 2 are held. Water was split on it, at places that were sought with the learned potential PET-MAD and ranked in r²SCAN+rVV10. Its back has the same ending, which is held too. Binding on this face changes with the number of layers. On the bare slab, split water is bound about 0.1 eV (6%) more weakly than with five or six.", "search": "Basin hopping with short anneals, on the learned potentials PET-MAD-XS and PET-MAD-S (1.6), which have no spin, tried 7,676 structures, with the added atoms on the surface, in its bonds and beneath it. The lowest structures at a lower coverage (repeated at other sites) and with other added elements were also tried here, first on a learned potential. The surface's own atoms could move, but none was added or lost. A structure didn't count if a molecule had come off (but for a hydride that hydrogen bonds hold), if two like added atoms had bonded, if one lay among the held atoms, or if it stood over 6 Å above the starting top. DFT calculated 16 of them and relaxed 12, with PET-MAD-S choosing the optimiser's steps. The lowest in this cell needn't be the real surface's form, nor one that it can reach.", "known_errors": "This surface's values haven't been checked against measurements. On elemental metals, r²SCAN+rVV10 overbound 14 measured adatoms by a mean 12% of their bonds (0.41 eV), and RPBE erred by 5%. Against nine measured enthalpies of reactions among main-group gases, the bare electronic energies were off by a mean 2% (0.16 eV) in r²SCAN+rVV10, 8% in RPBE, 5% in rev-vdW-DF2 and 2% in HSE06. Against four of tungsten's fluorides, which also lack spin–orbit coupling, r²SCAN+rVV10 overbound by a mean 7% (0.9 eV). Removal energies haven't been checked against measurements, and aren't etch rates. They can jump by several eV between coverages, with how well the hole heals. Of about 1,600 whose remaining atoms another calculation also reached, a fifth were over 10% lower with the rest in its lowest known form. RPBE's removal energies can be far below the others'. In one test each on Si, TiN and HfO₂, relaxing the slabs in RPBE at its own volume raised them by 1, 5 and 19% (up to 0.65 eV), which closed under a fifth of that difference. A second search, twice as hard and from another seed, ended over 0.05 eV a cell above or below the first in 3 of 78 plain overlayers, and in 33 of 76 rebuilt layers. Those 33 differed by a median 3% of the mean reaction energy (0.04 eV), and four by over 10%. On the same structures and one k-point, VASP differed from our DFT code by a mean 0.7% in both 173 reaction energies (0.01 eV) and 100 removal energies (0.03 eV).", "lowest_structure_in_r²SCAN+rVV10": "The added atoms lie on the surface, and break none of its back bonds. Still whole: 0 of the 4 HCl. Formed, and still on the surface: 5 H₂O (2 bonded to an atom of the surface).", "reaction_energies_eV (negative is downhill)": [{"reaction": "HCl(g) → HCl(surface, split or whole)", "mean_from_the_starting_surface": {"r²SCAN+rVV10": -1.09, "RPBE": -0.62, "rev-vdW-DF2": -0.98, "HSE06": -0.92}, "methods_on_its_sign": "they agree", "mean_from_2_to_4_in_the_cell": {"r²SCAN+rVV10": -1.0, "RPBE": -0.54, "rev-vdW-DF2": -0.88, "HSE06": -0.84}}], "taking_off_an_atom": {"about": "The energy to take one atom of the surface into the gas, alone or with ligands from within 5 Å. PET-MAD-S ranked up to 12 unlike atoms that have enough within that reach, mostly with only their own and the nearest others, and DFT relaxed what the easiest of those left behind. That had no further search, so each value is an upper bound on its reaction's energy in this cell. A lone atom was taken from a modified site. Bonds and moves are net changes, since a like atom can drop into the hole. Only these products were tried.", "from_this_surface": [{"leaves_as": "H₂O(g)", "its_unpaired_electrons_in_r²SCAN+rVV10": 0, "energy_eV": {"r²SCAN+rVV10": 0.85, "RPBE": 0.41, "rev-vdW-DF2": 0.77, "HSE06": 0.65}, "methods_on_the_sign": "they agree", "its_ligands": "It had 2 of its 2 ligands already.", "atoms_tried": 12, "largest_move_of_the_rest_Å": 0.74}]}, "the_modified_layer": {"about": "All in r²SCAN+rVV10, as means over each group. For the surface's own atoms, two numbers are the values before and after the modification. Bonds are judged by distance. A back bond joins two of the starting surface's atoms, other than H and terminal groups, and counts as broken once it's 25% longer or another atom has gone into it. ICOHP (more negative for a stronger covalent bond, and not a bond energy) and the bond order ICOBI come from our DFT code's own, still provisional projection, and compare only between bonds of the same elements. Bader's charges are left out where their basins are in doubt. Löwdin's depend on the projection, and show only trends.", "added_atoms": [{"atoms": "3 Cl, bonded to 1 Sn", "height_over_those_Å": 2.41, "Bader_charge_e": -0.62, "Löwdin_charge_e": -0.37, "Cl–Sn": {"length_Å": 2.419, "ICOHP_eV": -4.8, "ICOBI": 0.63}}, {"atoms": "1 Cl, held by hydrogen bonds alone", "Bader_charge_e": -0.73, "Löwdin_charge_e": -0.55}, {"atoms": "4 H, bonded to 1 O", "height_over_those_Å": 0.17, "Bader_charge_e": 0.63, "Löwdin_charge_e": 0.41, "H–O": {"length_Å": 0.982, "ICOHP_eV": -8.95, "ICOBI": 0.74}}], "lowest_and_highest_added_atom_over_the_starting_top_Å": [-0.16, 1.47], "mean_distance_to_the_nearest_like_added_atom_Å": {"H": 4.84, "Cl": 3.88}, "the_surface's_atoms": [{"atoms": "2 O, bonded to 1 H of the added atoms", "rise_Å": 0.15, "Bader_charge_e": [-1.24, -1.25], "change_of_Löwdin_charge_e": 0.15}, {"atoms": "2 lifted O, bonded to 1 H of the added atoms", "rise_Å": 1.7, "Bader_charge_e": [-1.24, -1.19], "change_of_Löwdin_charge_e": 0.13}, {"atoms": "3 Sn, bonded to 1 Cl of the added atoms", "rise_Å": 0.04, "Bader_charge_e": [2.6, 2.54], "change_of_Löwdin_charge_e": -0.1, "back_bonds_an_atom": {"before": 5.0, "kept": 5.0}, "kept_back_bonds": {"to": "O", "length_Å": [2.078, 2.074], "ICOHP_eV": [-4.54, -4.51], "ICOBI": [0.476, 0.48]}}], "broken_back_bonds_in_the_cell": 0, "held_by_hydrogen_bonds_alone": {"H₂O": 3, "Cl⁻": 1}}, "levels_eV": {"about": "The edges are the highest filled and lowest empty levels on the mesh, from the vacuum over the top face. The whole slab's are often states of its untreated back, so the upper half's take only levels with a third or more of their weight above about the starting slab's middle, and can jump by 1 eV or more as a level crosses that share. They are a thin slab's, which may be surface states, and aren't the bulk's ionisation energy or electron affinity.", "edges": {"r²SCAN+rVV10": {"before": {"whole_slab": [-7.49, -5.21], "upper_half": [-7.49, -5.21]}, "after": {"whole_slab": [-7.5, -5.66], "upper_half": [-7.5, -5.66]}}, "HSE06": {"before": {"whole_slab": [-8.39, -5.0], "upper_half": [-8.39, -5.0]}, "after": {"whole_slab": [-8.1, -5.48], "upper_half": [-8.1, -5.48]}}}, "rise_of_the_vacuum_level_over_the_held_atoms'_potential": {"r²SCAN+rVV10": 0.47, "RPBE": 0.48, "rev-vdW-DF2": 0.43, "HSE06": 0.5}}, "other_structures": {"others_that_r²SCAN+rVV10_relaxed_to_within_0.01_to_0.2_eV_a_cell": 7, "some_with_other_sites_or_bonds (which needn't be the next lowest)": [{"r²SCAN+rVV10_energy_above_this_one_eV_a_cell": 0.04, "added_atoms": "4 H bonded to 1 O; 2 Cl bonded to 1 Sn; 2 Cl held by hydrogen bonds alone. Broken bonds of the surface's own: 0."}, {"r²SCAN+rVV10_energy_above_this_one_eV_a_cell": 0.55, "added_atoms": "4 H bonded to 1 O; 2 Cl bonded to 1 Sn; 1 Cl bonded to 2 Sn; 1 Cl held by hydrogen bonds alone. Broken bonds of the surface's own: 2."}]}, "structure": {"about": "Relaxed in r²SCAN+rVV10, in Cartesian Å, and without its 126 deepest atoms.", "cell": [[11.709, 0.0, 0.0], [4.018, 10.997, 0.0], [0.0, 0.0, 34.0]], "added": ["Cl 5.55 2.67 18.38", "H 6.65 6.03 18.32", "H 1.10 1.07 18.27", "Cl 5.75 8.14 16.97", "Cl 9.77 2.76 16.97", "Cl 8.74 9.94 16.94", "H 8.10 1.43 16.89", "H 13.33 5.49 16.74"], "others": ["H 2.64 2.95 18.52", "H 6.82 4.49 18.37", "O 7.29 5.32 18.18", "H 5.55 10.58 18.18", "O 0.76 0.16 18.15", "O 1.88 2.75 17.96", "H 6.55 1.37 17.17", "H 12.90 4.01 17.16", "H 2.28 2.35 17.11", "H 3.67 6.86 16.98", "H 7.70 5.43 16.75", "H 0.20 0.01 16.75", "H 5.34 3.39 16.69", "O 7.28 0.96 16.61", "O 12.62 4.81 16.61", "O 2.87 6.66 16.46", "H 10.05 8.02 16.40", "H 13.64 8.35 16.26", "O 10.48 7.37 15.81", "O 13.16 9.08 15.80", "O 11.71 0.02 15.75", "O 5.18 3.75 15.74", "O 2.64 1.82 15.74", "O 7.85 5.47 15.73", "Sn 8.56 10.09 14.55", "Sn 9.78 2.76 14.55", "O 9.21 0.75 14.54", "O 11.84 2.63 14.53", "Sn 5.93 8.24 14.53", "O 10.36 4.77 14.52", "O 5.13 1.08 14.52", "O 7.99 8.09 14.49", "O 10.65 9.94 14.49", "Sn 3.29 6.44 14.48", "Sn 1.35 0.94 14.48", "O 6.50 10.22 14.48", "Sn 12.41 4.59 14.48", "Sn 3.89 2.74 14.48", "O 5.35 6.26 14.48", "Sn 7.16 0.92 14.48", "O 7.71 2.90 14.47", "Sn 9.16 6.41 14.47", "O 2.75 4.46 14.45", "Sn 14.43 10.10 14.45", "Sn 6.53 4.58 14.43", "Sn 11.79 8.26 14.41", "O 3.88 8.43 14.40", "O 12.91 6.57 14.40", "O 11.70 0.07 13.17", "O 10.45 7.35 13.17", "O 5.21 3.65 13.16", "O 7.85 5.50 13.16", "O 13.09 9.22 13.16", "O 2.61 1.84 13.12"]}, "run_times": ["r²SCAN+rVV10 relaxation of the starting surface in our DFT code, with other functionals' single points (180 atoms): 3,320 s on 16 vCPUs (Intel Xeon).", "r²SCAN+rVV10 relaxations of a gas in our DFT code, with other functionals' single points, 2 runs (2 to 3 atoms): 291 to 800 s each on 8 vCPUs (AMD EPYC).", "relaxations with the treatment undone, on the learned potential PET-MAD-S (1.6): 53 s on 16 vCPUs (Intel Xeon).", "HSE06 single points in our DFT code, from r²SCAN+rVV10's states (180 atoms): 2,795 s on 32 vCPUs (AMD EPYC 9755).", "basin hopping on the learned potentials PET-MAD-XS and PET-MAD-S (1.6), 2 runs (188 atoms): 5,939 to 6,130 s each on 16 vCPUs (AMD EPYC).", "r²SCAN+rVV10 relaxations of a coverage's candidates in our DFT code, with other functionals' single points (188 atoms): 10,710 s on 16 vCPUs (Intel Xeon).", "relaxations with a learned potential, and not DFT, 2 runs (188 atoms): 2 s each on one shared H100.", "r²SCAN+rVV10 relaxations of the surfaces that products leave behind, in our DFT code, with other functionals' single points (185 atoms): 2,987 s on 16 vCPUs (Intel Xeon).", "HSE06 single points in our DFT code, from r²SCAN+rVV10's states (188 atoms): 107 s on one H100."]}